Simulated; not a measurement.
{"formula": "LaVO3", "space_group": "P2_1/c", "property": "lattice thermal conductivity", "of": {"temperature_K": 600}, "method": {"name": "the phonons' Boltzmann equation with three-phonon, four-phonon and isotope scattering but none by spins, and wave-like tunnelling between branches, on forces from r²SCAN+U", "program": "The DFT code, phono3py 4.13 and FourPhonon 1.3, with our own scripts for the force constants", "known_error": "Our test against measurement left out runs that failed such a check."}, "notes": ["The forces are those of the antiferromagnetic state that was calculated, at 0 K. Heat that the spins carry is left out, and so is their scattering of phonons. That scattering would lower the lattice's part, above all where the spins are disordered. In our test at 300 K, MnF₂, MnO and MnTe, and NiO and Fe₂O₃ with a U, came out at 0.7 to 1.4 times their measured conductivities, but Cr₂O₃ at 3.4 times.", "Wavevectors q are in the reciprocal axes of the conventional cell.", "The remaining notes are on the crystal's structure and ground state.", "In our tests on oxides, the gap in r²SCAN with a U missed measured ones by 0.5 eV on average, and was about as often too wide as too narrow.", "r²SCAN+U can choose the wrong magnetic order, or give one to a crystal that really has none.", "With a U, an order of the d orbitals can distort a crystal far more than it really does."], "caution": "Some of these results are doubtful; see the notes after them.", "structure": {"cell": {"a": 5.558, "b": 5.501, "c": 9.679, "beta": 124.84}, "sites": [["La", "4e", 0.2464, 0.0289, 0.7505], ["V", "2a", 0, 0, 0], ["V", "2d", 0.5, 0, 0.5], ["O", "4e", 0.1756, 0.2186, 0.4593], ["O", "4e", 0.2363, 0.7179, 0.4581], ["O", "4e", 0.3293, 0.0133, 0.2534]], "relaxed_in": "r²SCAN+U (U = 1 eV on V)", "starting_structure": "a measured one from the Crystallography Open Database"}, "values": {"conductivity_W_per_m_K": null}, "ground_state": {"method": "r²SCAN+U", "program": "dft", "energy_above_hull_meV_per_atom": 0, "magnetic_order": "antiferromagnetic"}, "notes_on_the_results": {"notes": ["The conductivity isn't settled, since the fitted force constants miss the cubic forces by 36.5%, where the limit is 25%. That is a failure of the fit, which in a magnet or a metal can come of the electrons changing their state as the atoms move.", "The solution itself came to 2.77 W/(m K), as a mean over directions. That and the figures below may be far off, and count as no values. The force constants were fitted to the forces in 70 randomly displaced supercells, with Born charges found by perturbation theory with PBEsol+U, on the crystal as relaxed in that.", "By direction, the solution came to 3.07 W/(m K) along a, 2.55 along b and 2.82 along c, and its principal values are 2.55, 2.69 and 3.07. The lowest lies along b.", "The heat capacity is 3.22 MJ/(m³ K). In displacements as large as classical thermal motion's, the cubic forces are 20% of the harmonic ones. The strongest bonds set that figure, which says little of a loosely held atom. Over all the modes, most of which carry little heat, the phonons' widths are on average 5.0% of their frequencies. Four-phonon collisions make 10% of the scattering of those that carry the heat.", "Half of the heat is carried by phonons below 60 cm⁻¹, and nine tenths below 287, in a spectrum that reaches 665. Half is carried by free paths of over 16 nm, in modes that hold 0.48% of the heat capacity. Half is carried by phonons that are faster than 2.9 km/s, and half by those that live longer than 4.9 ps. These medians follow whichever modes still carry the heat, so more scattering can raise them.", "By frequency, in steps of 50 cm⁻¹ from zero, the shares of the heat are 30, 43, 5, 3, 5, 4, 2 and 2%, with 5% above 400. By branch, counted from the lowest at each wavevector, the first 6 carry 17, 28, 22, 2, 4 and 2%, and the other 54 together 25%.", "These are the 8 modes with the largest shares of the heat on this mesh of 405 wavevectors, each with its number of equivalent wavevectors, its frequency, speed and lifetime, and their joint share: branch 3 at q = (1/9, 0, 0), ×2, 54 cm⁻¹, 6.2 km/s, 16 ps, 5.0%; branch 3 at q = (1/9, 0, −1/5), ×2, 52 cm⁻¹, 6.5 km/s, 15 ps, 4.8%; branch 3 at q = (0, 0, 1/5), ×2, 53 cm⁻¹, 5.9 km/s, 11 ps, 3.1%; branch 2 at q = (0, 0, 1/5), ×2, 29 cm⁻¹, 3.4 km/s, 28 ps, 2.6%; branch 3 at q = (1/9, 1/9, −1/5), ×4, 63 cm⁻¹, 5.5 km/s, 6.0 ps, 2.4%; branch 3 at q = (1/9, 1/9, 0), ×4, 63 cm⁻¹, 5.4 km/s, 5.7 ps, 2.2%; branch 2 at q = (0, 1/9, 0), ×2, 23 cm⁻¹, 3.4 km/s, 26 ps, 2.1%; branch 2 at q = (1/9, 0, −1/5), ×2, 27 cm⁻¹, 3.5 km/s, 22 ps, 2.0%. The modes nearest Γ also stand for the longer waves that the mesh misses, so their shares, and those of the lowest frequencies, depend on the mesh.", "It would be 8% higher without four-phonon scattering, the same with one isotope of each element, and the same by relaxation times, which treat every collision as resisting the flow. Tunnelling between modes gives 27% of it, or 0.74 W/(m K), which is left out of the shares of the heat above. Tunnelling isn't calculated again for any figure in grains, with one isotope or without four-phonon scattering. Our own correction for the longest sound waves, which phono3py's mesh samples poorly, gives 13% of the conductivity. In grains of 100 nm, whose walls scatter every phonon, it is 2.31 W/(m K), or 83% as much.", "At 600 K its phonons are strongly damped. Heat then also shifts their frequencies, which is left out, and can change the value by a third or more.", "A separate calculation of its harmonic spectrum, by frozen waves, found no imaginary mode at its own wavevectors.", "The remaining notes are on the crystal's structure and ground state.", "The crystal's structure is within 0.1 Å of space group Pnma.", "The crystal's relaxation began in space group Pnma with 20 atoms in the primitive cell, and didn't keep that symmetry.", "The lowest calculated mixture of competing phases rests on the fitted energy of V, with which that metal's compounds are usually off by 0.1 eV for each of its atoms, and seldom by over 0.3. Alloys and other metal-rich compounds of V are left out in r²SCAN+U, and one of them might lower the mixture."]}, "run_times": {"this_property": ["Drawing of randomly displaced supercells: 2 s on 4 vCPUs (AMD EPYC).", "r²SCAN+U single point, 70 runs (spin-polarised): from 2.0 min (60 atoms, 12 k-points) to 27 min (80 atoms, 12 k-points) on 16 vCPUs, summing to 11 h.", "r²SCAN+U single point, 4 runs (spin-polarised): from 11 min (80 atoms, 12 k-points) to 55 min (100 atoms, 2×2×2 k-mesh) on 32 vCPUs, summing to 1.8 h.", "r²SCAN+U single point, with its SCF unconverged, 4 runs (spin-polarised): from 22 min (80 atoms, 12 k-points) to 25 min (100 atoms, 6 k-points) on 16 vCPUs, summing to 95 min.", "PBEsol+U single point, 4 runs (20 atoms, spin-polarised): from 6 s (24 k-points, light settings) to 21 s (36 k-points) on 4 vCPUs (AMD EPYC), summing to 56 s.", "PBEsol+U search for the lowest filling of the orbitals, 2 runs (20 atoms, 12 k-points, spin-polarised, light settings): 6 to 51 s each on 4 vCPUs (AMD EPYC).", "PBEsol+U relaxation, 2 runs (20 atoms, spin-polarised): 80 s (150 k-points, 2 steps) and 93 s (36 k-points, 12 steps) on 16 vCPUs (AMD EPYC).", "PBEsol+U single point with band energies, 3 runs (20 atoms, 150 k-points, spin-polarised): from 30 s (bands at 144 k-points) to 50 s (bands at 75 k-points) on 16 vCPUs, summing to 2.1 min.", "PBEsol+U DFPT permittivity and Born charges with their ground state (20 atoms, 96 k-points, 384-point k-mesh for the field's response in a reduced basis, spin-polarised): 11 min on 32 vCPUs (Intel Xeon).", "phono3py and FourPhonon, phonon Boltzmann transport with three-phonon scattering and randomly sampled four-phonon processes, after a fit of force constants to given forces (20 atoms, 405 three-phonon q-points): 7.1 min on 16 vCPUs (AMD EPYC).", "Together these used 263 vCPU-hours."]}}